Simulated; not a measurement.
{"formula": "C9H7AgN2", "space_group": "P2_1", "property": "point defect", "of": {"defect": "C vacancy", "site": ["C", "2a", 0.4255, 0.6172, 0.9852]}, "method": {"name": "r²SCAN+rVV10 supercell at one k-point, searched from several starting structures in PBEsol, corrected for its size, and set against HSE06's band edges", "program": "VASP 6.6.1, with our DFT code for the band edges and the permittivity, and pydefect 0.10.1 for the correction"}, "notes": ["The remaining notes are on the crystal's structure and ground state.", "The gap in r²SCAN+rVV10 is typically 20 to 30% too narrow, by our tests."], "caution": "Some of these results are doubtful; see the notes after them.", "values": {"host_band_gap_eV": 3.77, "stable_charges": [0], "transition_levels": [], "formation_energy_with_fermi_level_at_valence_band_top_eV": {"0": 0.71, "-1": 5.38, "-2": 8.56}, "formation_energy_with_fermi_level_in_mid_gap_eV": 0.71, "growth_for_these_energies": {"chemical_potentials_from_elements_at_0_K_eV": {"C": 0.0}, "in_equilibrium_with": ["the phases into which the crystal would decompose, in its place", "elemental C", "solid CH₄ from the Materials Project", "solid NH₃ from the Materials Project"]}}, "structure": {"cell": {"a": 9.782, "b": 6.649, "c": 12.36, "beta": 102.23}, "sites": [["Ag", "2a", 0.0096, -0.0092, 0.3781], ["Ag", "2a", 0.0511, 0.0185, 0.8836], ["C", "2a", 0.013, 0.0152, 0.1258], ["C", "2a", 0.0429, 0.0083, 0.6285], ["C", "2a", 0.1378, 0.543, 0.9105], ["C", "2a", 0.1615, 0.4717, 0.3329], ["C", "2a", 0.1748, 0.4457, 0.445], ["C", "2a", 0.1925, 0.0442, 0.6396], ["C", "2a", 0.2141, 0.6477, 0.8444], ["C", "2a", 0.2097, 0.4721, 0.0135], ["C", "2a", 0.2205, 0.9902, 0.2301], ["C", "2a", 0.2327, 0.9841, 0.1214], ["C", "2a", 0.2621, 0.1852, 0.7159], ["C", "2a", 0.2685, 0.942, 0.5725], ["C", "2a", 0.3563, 0.6834, 0.8811], ["C", "2a", 0.3511, 0.5107, 0.0507], ["C", "2a", 0.4024, 0.2287, 0.7219], ["C", "2a", 0.409, 0.9852, 0.5789], ["C", "2a", 0.4255, 0.6172, 0.9852], ["C", "2a", 0.476, 0.1305, 0.6526], ["N", "2a", 0.0244, 0.5118, 0.2871], ["N", "2a", 0.0454, 0.4695, 0.4689], ["N", "2a", 0.082, 0.01, 0.2323], ["N", "2a", 0.1019, 0.0004, 0.056], ["H", "2a", 0.1612, 0.7026, 0.7637], ["H", "2a", 0.155, 0.3825, 0.0642], ["H", "2a", 0.2049, 0.2647, 0.7689], ["H", "2a", 0.2177, 0.8254, 0.5166], ["H", "2a", 0.2384, 0.4582, 0.2825], ["H", "2a", 0.2657, 0.4117, 0.5086], ["H", "2a", 0.3, 0.9835, 0.3053], ["H", "2a", 0.3243, 0.9696, 0.0865], ["H", "2a", 0.4117, 0.7657, 0.8279], ["H", "2a", 0.4036, 0.4568, 0.1315], ["H", "2a", 0.4538, 0.3408, 0.7803], ["H", "2a", 0.4148, 0.6656, 0.343], ["H", "2a", 0.4667, 0.904, 0.5267], ["H", "2a", 0.4642, 0.1489, -0.0152]], "relaxed_in": "r²SCAN+rVV10", "starting_structure": "a measured one from the Crystallography Open Database"}, "ground_state": {"method": "r²SCAN+rVV10", "program": "our DFT code", "energy_above_hull_meV_per_atom": 214, "magnetic_order": "none"}, "notes_on_the_results": {"notes": ["Charges from +2 to −2 were calculated, in a supercell of 152 atoms whose images lie 11.8 Å apart. There, at one mean-value k-point, away from Γ, VASP relaxed ten defect structures with PBEsol, and then, with r²SCAN+rVV10, the best at each charge that the defect held. A relaxation stops, often at its first step in the second functional, once it is predicted to gain under 4 meV more in the first or 8 meV in the second, and that gain is counted. One that runs out of steps may have up to 50 meV left. The size correction (after Kumagai and Oba) uses a static permittivity of 3.1 to 3.8 by axis. Of three sites it is on the one that is lowest at a charge of 0, by 1.59 and 2.23 eV in PBEsol. Its other charges were started only there, and on another site its levels may differ. Of the 18 sites that C has, only three were calculated.", "Aligned by the mean electrostatic potential, HSE06's valence-band top lies 0.34 eV below r²SCAN+rVV10's, and its conduction-band bottom 0.35 eV above r²SCAN+rVV10's, whose gap is 3.09 eV with the supercell's settings. Unless it is said below, a deep level stays put while those edges move, so its depth changes by that edge's shift.", "The defect is neutral at every Fermi level, with no level in the gap. No negative state was found to be stable in the gap (though the crossing (0/−2) lies only 0.15 eV inside the conduction band).", "At a charge of 0, one H atom nearby moves 1.5 Å, and then has 1 C at 1.10 Å, while one other H atom moves 1.5 Å, and 3 atoms have between them formed 1 C–H bond of 1.10 Å and 1 C–C bond of 1.50 Å.", "At a charge of −2 it or the atoms near it can rearrange, but the best such structure that was found misses being stable by 0.29 eV where it comes nearest: one Ag atom nearby moves 1.3 Å towards the site, and then has 1 H at 1.66 Å, and two C have formed a bond of 1.41 Å.", "By these energies the crystal can't form from H₂ and N₂ at 1000 K and 1 bar (−0.71 eV for H and −1.03 eV for N), so, of the growths that its competing phases allow, the one that needs the least of those gases is taken, whether or not it is the best. These energies put the crystal 214 meV per atom above its competing phases of other formulas, so it is taken as level with them, which narrows the chemical potentials' range or fixes them.", "No growth is in equilibrium with so unstable a crystal. Its own atoms' chemical potentials are on average 0.21 eV higher than those that are used, and one element's may be many times that, which would shift the formation energies, but not the levels.", "The size correction reaches 1.8 eV, so the energy at a charge of −2 is less sure. Only the nearest neighbours are listed, so longer bonds may be left out. HSE06 often makes so wide a gap too narrow, by a few tenths of an eV or, in the widest, by over 2 eV, so levels may lie further from one edge or both than is given, and one just inside the true gap may be missed. The edges' error also passes into the formation energies of charged states, and of those with a shallow or localised carrier.", "The remaining notes are on the crystal's structure and ground state.", "Its volume ends 9% smaller than in the measured structure from which it began. The calculation leaves out thermal and zero-point expansion."], "on_the_method": {"known_error": "This sort of defect wasn't checked systematically, but donors' levels deeper than 0.1 eV were 0.4 eV from measured ones on average, and anion vacancies' 0.6 eV; formation energies were 0.5 eV off for Schottky and Frenkel pairs, nearly all in halides, and a like calculation of neutral oxygen vacancies was 0.8 eV off."}}, "run_times": {"this_property": ["Our DFT code, r²SCAN single point, 2 runs (76 atoms): 14 s (18 k-points) and 25 s (48 k-points) on 16 vCPUs (AMD EPYC).", "Our DFT code, r²SCAN single point with band energies, 4 runs (76 atoms): from 16 s (30 k-points, bands at 4 k-points) to 39 s (18 k-points, bands at 38 k-points) on 16 vCPUs (AMD EPYC), summing to 1.9 min.", "Our DFT code, HSE06 single point with band energies (76 atoms, 8 k-points, bands at 2 k-points): 4.2 min on 32 vCPUs (AMD EPYC).", "Our DFT code, r²SCAN DFPT Γ-point phonons, permittivity and Born charges with their ground state (76 atoms, 18 k-points, further k-points of its own for the field's response): 7.0 min on 16 vCPUs (AMD EPYC).", "pydefect, finite-size charge corrections, 9 runs: 2 to 4 s each on 4 vCPUs (AMD EPYC), summing to 26 s.", "Its runs, timed or not, include those on the perfect crystal, and any on an element, but not those behind its hull of competing phases."]}}